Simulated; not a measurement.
{"formula": "FeNi7Pd2", "space_group": "P2/m", "property": "magnetocrystalline anisotropy and orbital moments", "method": {"name": "r²SCAN with spin–orbit coupling, in the projected form, by second variation, summed by tetrahedra", "program": "dft", "known_error": "On 20 ferromagnetic metals in our tests, given their measured structures and orders, it had the measured easy direction for 16 and the anisotropy constant within a factor of two for 10, but another order can reverse its sign. r²SCAN has no unique form for spins that can tilt. On 60 random magnets with small cells, in the DFT code but with smearing, older PAW data and coarser k-meshes, the spin–orbit part in its multicollinear form, which we trust less, differed from the projected form's by a median of 21%, and had the other sign for 6. In the projected form, second variation came within 10% of self-consistent runs for 56 of the 58 of those that had both."}, "notes": ["The anisotropy field is 2K/M, the magnetic hardness is √(K/μ₀M²), and the bound on the energy product is for a coercivity as large as that field.", "The anisotropy is for 0 K, and includes the dipolar energy. We haven't tested the orbital moments against measurements.", "An element's sites are numbered as they come in the structure.", "The remaining notes are on the crystal's structure and ground state.", "r²SCAN puts the magnetic metals Cr, Fe and Co too low in energy beside many of their compounds, so one that has been made can seem unstable, most of all where that element is among its competing phases.", "r²SCAN can give a metal moments that are too large, or that the real one lacks, and can choose the wrong order."], "caution": "The crystal's structure or ground state is in some doubt; see the notes after the results.", "structure": {"cell": {"a": 6.516, "b": 2.645, "c": 6.783, "beta": 92.82}, "sites": [["Fe", "1a", 0, 0, 0], ["Ni", "1h", 0.5, 0.5, 0.5], ["Ni", "2m", 0.4406, 0, 0.2111], ["Ni", "2n", 0.147, 0.5, 0.2818], ["Ni", "2n", 0.3008, 0.5, 0.944], ["Pd", "2m", 0.1811, 0, 0.6234]], "relaxed_in": "r²SCAN", "starting_structure": "a calculated one from the Alexandria database"}, "values": {"anisotropy_constant_MJ_per_m3": 0.73, "anisotropy_energy_meV_per_magnetic_atom": 0.067, "easy_axis": "[−0.39 0 1]", "hard_axis": "b", "direction_is_clear_of_the_k_point_error": true, "anisotropy_field_T": 2.1, "magnetic_hardness_parameter": 1.1, "bound_on_the_energy_product_kJ_per_m3": 150, "spin_magnetisation_T": 0.87, "orbital_moments_μB": {"spins along [−0.39 0 1]": {"Fe": 0.057, "Ni1": 0.065, "Ni2": 0.056, "Ni3": 0.054, "Ni4": 0.053, "Pd": 0.028}, "spins along [1 0 0.40]": {"Fe": 0.05, "Ni1": 0.058, "Ni2": 0.053, "Ni3": 0.06, "Ni4": 0.056, "Pd": 0.024}}}, "ground_state": {"method": "r²SCAN", "program": "dft", "energy_above_hull_meV_per_atom": 100, "magnetic_order": "ferromagnetic"}, "notes_on_the_results": {"notes": ["Spin–orbit coupling is added to the collinear state by second variation. In r²SCAN the spin moments within atomic spheres are Fe 3.17, Ni1 0.84, Ni2 0.76, Ni3 0.86, Ni4 0.82, Pd 0.21 μB. The magnetic atoms are taken to be those of Fe, Ni1, Ni2, Ni3 and Ni4.", "The easiest direction is [−0.39 0 1]. Spins along [1 0 0.40] cost 0.067 meV per magnetic atom more, and along b, the hardest, 0.095. The barrier between the first two is K = 0.73 MJ/m³, to within about 0.05 from the k-points and how they are summed.", "In meV per magnetic atom, the energy along [1 0 0.40] less that along [−0.39 0 1] is made of +0.076 from spin–orbit coupling in second variation with smearing, −0.003 from removing the smearing and −0.006 from the dipolar fields between the atoms (without a sample's shape). Half the change in each element's spin–orbit energy is Fe +0.022, Ni +0.032, Pd +0.022. That splits what two elements cause together equally between them, and would add up to the first part if second order were exact.", "Orbital moments are means over a site's atoms, projected on orthogonalised (Löwdin) atomic orbitals, in second variation, and positive where parallel to the atom's spin.", "The dipolar part is summed over the spin density of the run without spin–orbit coupling. It leaves out each atom's field on itself, taking an atom to be all the points that lie nearest to it.", "In its projected form, r²SCAN sees the spin density only along the direction that is being tested, so a tilt of the spins away from that direction has no exchange field.", "The finest k-mesh has 2,592 points. The directions' energies are summed on it by tetrahedra, which have no smearing but converge more slowly with the k-mesh. The density, the spin and orbital moments and the elements' shares have a Gaussian smearing of 0.1 eV. The PAW data and the cutoff, of 561 eV, are the defaults of the DFT code.", "The remaining notes are on the crystal's structure and ground state.", "Started from a learned potential's guess instead, DFT relaxes the crystal into another form, with space group P2/m and 11.66 Å³ per atom, which is 25 meV per atom lower, and which the energy above the hull doesn't count."]}, "run_times": {"this_property": ["r²SCAN single point (10 atoms, 324 k-points, spin-polarised): 32 s on 8 vCPUs (Intel Xeon).", "NumPy and SciPy, dipolar sum over the spin density: 4 s on 8 vCPUs (Intel Xeon).", "r²SCAN single point with force-theorem magnetic anisotropy, continued from the converged state (10 atoms, 324 k-points, 2,592-point k-mesh for the non-self-consistent bands, spin-polarised): 6.2 min on 8 vCPUs (Intel Xeon).", "Together these used 54 vCPU-minutes."]}}